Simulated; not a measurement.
{"material": "amorphous Zr₆₂Cu₃₈", "family": "amorphous metals", "design": {"base": "Cu", "second": "Zr", "second_percent": 62, "third": null, "third_percent": 0, "fourth": null, "fourth_percent": 0}, "nominal_atomic_percent": {"Cu": 38.0, "Zr": 62.0}, "method": "One cell of this glass, which learned potentials quenched from the melt and DFT then relaxed. One cell's values scatter about the glass's. So fast a quench leaves more disorder than a real glass has, and the composition may really crystallise or unmix. VASP then calculated the cells in r²SCAN at one k-point, without spin. A cell counts as relaxed if no force is over 0.15 eV/Å. For the moduli, our DFT code relaxed the atoms of this cell further, to a tolerance of 0.01 eV/Å, in r²SCAN at one k-point, at VASP's volume and with spin treated as in VASP. No atom moved by more than 0.03 Å. Our DFT code then relaxed the atoms again under each of six strains, at ±1%. A cell gives no moduli if an atom then moves by over 0.15 Å. One k-point is coarse for a metal, so a finer mesh could move the moduli either way. The moduli are Voigt's averages, an upper bound. Neighbours are counted within the mean of their solid-angle shells, and their means are over the atoms. The mean bond length is over all those pairs. The check against measurements used each kind of bond's median instead, and not this mean. The formation energy is from the elements' crystals and molecules, whose runs had their own cutoff and k-meshes, with no correction.", "check_against_measurements": {"summary": "Against measurements on amorphous metals, this method's mean error, and its root-mean-square error in a change, were: density 3% high and 9% (31 cases); Young's modulus 9% low and 17% (58 cases, and 2 with no value). Over amorphous materials of all sorts, they were 1% high and 2% for 50 bond lengths, and 1% high and 13% for 53 coordination numbers. No formation energy or thermal conductivity was compared. Magnetisations were compared almost only for alloys rich in Fe, Co and Ni. The spins start parallel, so a dilute alloy can keep a moment here and really be no ferromagnet, as Co₄₅Y₅₅ did, with 0.12 T. Moduli for which DFT relaxed the atoms under strain, as here, weren't compared with measurements. In those that were, a learned potential proposed how the atoms shift, which relaxes them less fully, and so gives stiffer values. So this record's method is probably further below measured moduli, on average, than that comparison shows.", "properties": {"density": {"bar": "missed, with an error in a change of 9%, against a bar of 5.5% and 80% for predicting no change", "least_change_taken_as_resolved": "10%"}, "Young's modulus": {"bar": "unchecked", "least_change_taken_as_resolved": "22%"}}}, "atoms_in_the_cell": {"Cu": 38, "Zr": 62}, "density_g_per_cm3": 7.151, "youngs_modulus_gpa": 67.864, "mean_coordination": 12.16, "mean_bond_length_angstrom": 3.018, "formation_energy_ev_per_atom": -0.025, "bulk_modulus_gpa": 109.818, "shear_modulus_gpa": 24.289, "failures": [], "structure_from_the_learned_potential": {"cubic_cell_side_angstrom": 12.334, "positions_angstrom": {"Cu": [[5.909, 0.966, 3.442], [2.286, 12.333, 7.181], [7.585, 9.69, 7.572], [6.933, 8.19, 4.065], [4.402, 5.471, 6.195], [9.164, 0.651, 11.544], [8.52, 7.809, 0.724], [10.686, 8.98, 12.168], [5.934, 11.413, 8.449], [7.134, 2.506, 5.171], [0.934, 10.415, 11.789], [7.935, 3.36, 11.978], [10.568, 10.824, 10.548], [2.674, 3.961, 5.454], [10.896, 6.698, 4.307], [4.063, 11.662, 3.731], [8.687, 4.107, 9.669], [4.879, 3.222, 4.663], [11.08, 11.681, 3.642], [9.297, 10.754, 5.47], [4.917, 5.881, 8.594], [10.006, 6.984, 8.72], [10.748, 7.586, 1.92], [3.598, 7.244, 1.319], [8.876, 5.174, 1.259], [2.179, 5.157, 1.252], [9.935, 5.501, 6.433], [6.204, 4.1, 9.881], [2.886, 2.457, 7.396], [3.77, 3.728, 9.51], [8.214, 11.295, 9.634], [4.477, 0.061, 1.311], [4.693, 4.771, 1.03], [1.605, 3.642, 3.237], [9.808, 12.039, 1.599], [2.888, 8.34, 11.328], [8.754, 6.686, 3.2], [2.911, 3.554, 11.827]], "Zr": [[8.627, 8.618, 10.109], [12.1, 7.225, 7.193], [2.008, 4.963, 7.866], [1.058, 9.85, 7.317], [1.756, 10.578, 4.346], [2.886, 7.77, 8.599], [10.74, 3.212, 11.161], [7.205, 0.88, 1.059], [0.765, 2.862, 0.778], [11.283, 4.595, 8.634], [1.424, 0.23, 2.219], [11.498, 9.204, 4.905], [2.59, 0.518, 11.805], [7.594, 6.019, 8.11], [7.224, 5.985, 11.349], [7.995, 0.141, 7.125], [1.259, 7.591, 3.198], [0.877, 5.424, 10.777], [5.62, 8.615, 12.23], [8.889, 7.879, 5.92], [10.371, 6.355, 11.553], [9.028, 9.56, 3.004], [6.571, 10.672, 5.098], [11.591, 12.237, 6.196], [12.333, 8.582, 10.031], [4.042, 5.985, 11.129], [5.066, 0.802, 6.0], [12.262, 2.517, 6.911], [3.803, 2.398, 2.23], [5.64, 7.77, 6.527], [10.304, 0.973, 8.969], [8.938, 3.035, 7.039], [3.737, 5.488, 3.512], [12.054, 9.99, 1.9], [9.537, 4.108, 4.11], [6.385, 6.652, 2.005], [7.379, 1.674, 9.753], [11.774, 0.36, 12.097], [11.717, 2.096, 3.812], [2.494, 7.443, 5.775], [6.818, 3.546, 2.464], [3.126, 10.485, 9.901], [11.678, 5.073, 2.074], [0.899, 7.448, 0.405], [2.919, 9.979, 1.299], [8.709, 0.757, 3.954], [5.694, 8.768, 9.367], [4.197, 0.98, 9.107], [5.72, 11.58, 11.259], [6.183, 10.526, 2.151], [5.588, 3.416, 7.43], [4.063, 10.253, 6.842], [5.236, 2.504, 11.801], [2.167, 1.446, 4.977], [9.862, 2.514, 1.507], [6.902, 5.368, 5.033], [0.237, 4.961, 5.198], [0.549, 11.979, 9.211], [10.417, 10.012, 7.904], [4.285, 8.646, 3.771], [1.239, 2.552, 9.852], [8.408, 10.452, 0.046]]}}, "structure_relaxed_by_dft": {"cubic_cell_side_angstrom": 12.329, "positions_angstrom": {"Cu": [[5.856, 0.998, 3.537], [2.247, 0.039, 7.224], [7.569, 9.715, 7.477], [6.946, 8.158, 4.014], [4.402, 5.57, 6.192], [9.07, 0.717, 11.565], [8.518, 7.832, 0.711], [10.703, 8.987, 12.147], [5.916, 11.483, 8.427], [7.147, 2.558, 5.203], [0.935, 10.412, 11.775], [7.905, 3.275, 12.017], [10.541, 10.788, 10.481], [2.738, 3.952, 5.466], [10.92, 6.693, 4.283], [4.046, 11.666, 3.741], [8.673, 4.05, 9.718], [4.914, 3.222, 4.636], [11.142, 11.727, 3.628], [9.222, 10.71, 5.46], [4.939, 5.954, 8.631], [10.027, 6.961, 8.654], [10.743, 7.621, 1.921], [3.622, 7.255, 1.329], [8.854, 5.132, 1.212], [2.208, 5.153, 1.208], [9.997, 5.476, 6.395], [6.162, 4.086, 9.89], [2.842, 2.454, 7.421], [3.739, 3.769, 9.52], [8.165, 11.279, 9.602], [4.505, 12.305, 1.392], [4.665, 4.69, 1.07], [1.617, 3.83, 3.254], [9.828, 12.036, 1.622], [2.892, 8.314, 11.302], [8.788, 6.668, 3.149], [2.915, 3.495, 11.807]], "Zr": [[8.602, 8.594, 9.991], [12.12, 7.227, 7.167], [2.036, 4.983, 7.867], [1.03, 9.893, 7.378], [1.751, 10.498, 4.38], [2.919, 7.811, 8.584], [10.759, 3.188, 11.24], [7.202, 0.783, 1.235], [0.837, 2.792, 0.867], [11.303, 4.565, 8.704], [1.345, 0.161, 2.224], [11.434, 9.235, 4.866], [2.59, 0.467, 11.832], [7.617, 6.001, 8.118], [7.258, 5.976, 11.316], [8.033, 0.173, 7.076], [1.221, 7.491, 3.196], [0.891, 5.427, 10.784], [5.637, 8.582, 12.168], [8.888, 7.836, 5.883], [10.351, 6.39, 11.484], [9.016, 9.621, 2.959], [6.505, 10.771, 5.01], [11.509, 12.248, 6.214], [0.058, 8.572, 9.999], [4.048, 5.969, 11.19], [5.074, 0.851, 6.129], [12.233, 2.517, 6.925], [3.752, 2.345, 2.264], [5.701, 7.804, 6.492], [10.247, 0.99, 9.005], [8.935, 3.107, 7.076], [3.816, 5.521, 3.522], [12.084, 9.926, 1.876], [9.513, 4.076, 4.059], [6.384, 6.609, 1.948], [7.336, 1.683, 9.688], [11.731, 0.312, 12.128], [11.756, 2.139, 3.792], [2.474, 7.483, 5.758], [6.778, 3.517, 2.445], [3.122, 10.497, 9.892], [11.613, 5.069, 2.015], [0.922, 7.407, 0.39], [2.958, 9.979, 1.246], [8.696, 0.755, 4.014], [5.688, 8.836, 9.345], [4.213, 1.041, 9.18], [5.719, 11.61, 11.298], [6.281, 10.312, 2.079], [5.533, 3.477, 7.404], [4.044, 10.268, 6.794], [5.285, 2.443, 11.861], [2.157, 1.427, 4.98], [9.847, 2.508, 1.526], [6.94, 5.394, 4.994], [0.241, 4.945, 5.261], [0.476, 11.952, 9.207], [10.367, 10.011, 7.863], [4.297, 8.65, 3.779], [1.237, 2.543, 9.847], [8.438, 10.455, 12.299]]}}, "run_times": ["melt and quench on the learned potential PET-MAD-S 1.6, 6 runs (100 atoms): 7,660 to 9,218 s each on 4 vCPUs (AMD EPYC).", "tight r²SCAN relaxation in our DFT code, 6 runs (100 atoms): 47 to 159 s each on 16 vCPUs (AMD EPYC).", "r²SCAN relaxations in our DFT code at a strain of each sign, 28 runs (100 atoms): 79 to 239 s each on 16 vCPUs (AMD EPYC, Intel Xeon)."]}